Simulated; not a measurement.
{"formula": "In3PO4", "space_group": "P6_3", "property": "Bader charges", "method": {"name": "r²SCAN, with Bader's analysis of the density", "program": "our DFT code", "known_error": "In our tests on over 100 crystals, our DFT code's and VASP's mean charges of an element differed by 0.01 e in the median, and by about 0.3 e at most, in perchlorates, where our DFT code's match a calculation with all the electrons."}, "notes": ["A Bader charge is not an oxidation state: in a salt it's usually smaller, and in an alloy it also counts how the atoms share the space.", "Our own script averages the atoms' charges, and gives any maximum of the density on a bond between two like atoms of a non-metal or metalloid to those atoms.", "The remaining notes are on the crystal's structure and ground state.", "The gap of an oxide of Zn, Cd, In or tetravalent Sn in r²SCAN is often half the real one."], "structure": {"cell": {"a": 8.324, "c": 4.835}, "sites": [["In", "6c", 0.0871, 0.351, 0], ["P", "2b", "1/3", "2/3", 0.5107], ["O", "2b", "1/3", "2/3", 0.1896], ["O", "6c", 0.1319, 0.5513, 0.6177]], "relaxed_in": "r²SCAN", "starting_structure": "a calculated one, made by putting other elements into a structure from the Materials Project or the Crystallography Open Database and relaxing it with the learned potential PET-OMat"}, "values": {"mean_charges_e": {"In": 0.78, "P": 3.84, "O": -1.55}, "mean_basin_volumes_Å3": {"In": 28.2, "P": 2.8, "O": 14.4}}, "ground_state": {"method": "r²SCAN", "program": "our DFT code", "energy_above_hull_meV_per_atom": 51, "magnetic_order": "none"}, "run_times": {"this_property": ["Our DFT code, r²SCAN single point with Bader charges (16 atoms, 200 k-points): 35 s on 4 vCPUs (AMD EPYC)."]}}